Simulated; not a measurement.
{"material": "amorphous SiO₂/largely crystalline HfO₂ with an oxide layer of 50% Sm and 50% Te", "family": "dipole layers between amorphous silica and largely crystalline hafnia", "design": {"dopant": "Sm", "codopant": "Te", "share": 50}, "added_cations_1e14_per_cm2": {"Sm": 3.63, "Te": 3.63}, "method": "Learned potentials made this structure. NEP89 quenched the two films, and PET-MAD relaxed them, and then, with every mass set to 25 u, melted the middle of the stack at 5000 K, held it at 3200 K for 4.5 ps, cooled it to 1400 K in 9 ps and then to 100 K, and relaxed it. r²SCAN in our DFT code at 500 eV (PAW, Γ point, dipole correction) then relaxed it for up to 12 steps, towards 0.12 eV/Å. Atoms tagged 0 stayed where the potentials put them, and those tagged 2 moved as one body. The undoped stacks' and crystalline oxides' values were calculated beforehand in our DFT code, with the same PAW files. A threshold shift is the vacuum step of a blank, which is the same stack with a layer of HfO₂, less this stack's. The learned potential is poor for open 4f shells, so it melted Y in place of Sm, and only the DFT relaxation tells the two apart. There Sm is trivalent, with its 4f electrons held in the core, so their levels are left out of the gap.", "check_against_measurements": "This method missed its check: for six elements, differences between mean shifts were 0.32 V off, where 0.25 was allowed and predicting no change gives 0.44. That supports a large change's direction, and not its size. The other quantities are unchecked. No measured shift was compared for Sm. No measured shift was compared for Te.", "limits": "There is no silicon channel, gate metal or fixed charge, and the layer was put at the interface by hand. The potentials have no explicit long-range electrostatics. PET-MAD's energies favour large dipoles more than r²SCAN's do, so it probably exaggerates differences between layers. The slab's free faces can set its gap. The melt's height is fixed by an assumed volume for each oxide, which the added thickness mostly repeats.", "note": "This is one small glass. Its step scatters from glass to glass by 0.6 to 1.2 V, depending on the layer, so only the mean of many is a prediction. A state's shares are as our DFT code divides it among the atoms, and another division would give other shares.", "caution": "Some of these results are doubtful; see the notes after them.", "zero_of_the_shifts": "The blank only adds HfO₂ to HfO₂, which should shift nothing, yet its vacuum step lies 0.26 ± 0.05 V from that of the stack with no layer, for an unknown cause. So the zero of these shifts is unsure by about that much, and those from the blank were mostly more negative than the measured ones.", "threshold_shift_of_all_cells_V": {"mean": -0.492, "standard_error": 0.078, "cells": 128, "mean_from_the_stack_with_no_layer": -0.228}, "r2SCAN": {"vacuum_step_hafnia_less_silica_eV": -0.86, "slab_gap_eV": 2.26, "highest_filled_state_shares": {"O": 0.89, "Si": 0.0, "Hf": 0.04, "Te": 0.07, "Sm": 0.0}, "lowest_empty_state_shares": {"O": 0.44, "Si": 0.04, "Hf": 0.0, "Te": 0.52, "Sm": 0.01}, "threshold_shift_V": -1.002, "largest_force_left_eV_per_angstrom": 0.117, "dopants": {"Sm": {"effective_coordination_number": 4.82, "oxygen_bond_angstrom": 2.281, "share_of_its_oxygens_on_Si": 0.44, "share_of_its_oxygens_on_Hf": 0.5}, "Te": {"effective_coordination_number": 2.96, "oxygen_bond_angstrom": 1.874, "share_of_its_oxygens_on_Si": 0.5, "share_of_its_oxygens_on_Hf": 0.33}}, "Si_O_Si_bridges": 41, "oxygens_on_one_Si": 14, "O_O_bonds": 0}, "structure_from_the_learned_potentials": {"cell_angstrom": [10.5, 10.5, 30.0], "elements": "O O O O Si O Si O O O O O Si O O Si Si Si O Si Si O O O Si O Si O O Si O O O Si O O O O O Si Si O O Si O O O O O Si Si O O O O O O Si Si O Si O O O Si Si O O Si O O Si O Hf Hf O O O O O O O O O O O O Hf O O Hf Hf O O O Hf Hf O O Hf O Hf Hf O Hf Hf Hf Hf O O Hf O Hf O O O O O O O O O O Hf O O O O Hf Hf Hf Hf O O O O Hf O Hf O O Hf O O O O O O Te O Sm O O O O Te O O Sm Te O Te Sm Sm O O", "tags": "0100111100100001010001101111000100100000111011001000101111110001101011012121122222111221122212221112111211211122221211112111212221121222222121111111111111111111111111", "positions_angstrom": [[7.958, 3.794, 7.782], [6.394, 1.98, 12.057], [5.118, 6.359, 5.482], [9.864, 5.05, 6.231], [2.956, 9.546, 9.732], [1.0, 2.823, 9.996], [4.418, 3.763, 10.359], [6.081, 8.516, 10.211], [9.252, 0.925, 7.933], [0.346, 1.408, 5.8], [5.938, 3.717, 9.796], [6.62, 9.999, 7.795], [1.799, 3.466, 8.744], [5.679, 4.941, 7.57], [5.818, 0.955, 5.622], [10.257, 8.402, 12.279], [1.825, 1.175, 6.477], [4.99, 8.489, 11.434], [1.164, 7.209, 6.688], [4.845, 2.131, 6.173], [5.746, 4.946, 5.938], [8.266, 3.446, 10.763], [8.776, 1.568, 12.544], [1.703, 10.051, 6.483], [1.041, 1.345, 10.746], [1.128, 9.248, 12.61], [2.589, 8.127, 16.263], [9.559, 4.617, 12.601], [5.318, 7.782, 7.811], [0.31, 5.913, 7.262], [3.46, 8.271, 6.136], [4.029, 2.225, 10.903], [8.858, 8.914, 8.962], [5.643, 9.071, 8.744], [3.458, 8.488, 10.88], [2.117, 8.838, 8.562], [7.311, 4.863, 5.473], [4.976, 3.59, 5.421], [1.847, 2.175, 7.765], [2.095, 8.552, 6.963], [9.361, 7.399, 9.627], [8.941, 9.259, 12.497], [7.805, 0.824, 10.111], [9.296, 1.217, 6.303], [5.184, 9.987, 12.194], [3.273, 3.968, 9.256], [4.357, 10.012, 9.062], [9.771, 6.56, 8.288], [8.534, 6.211, 10.463], [6.4, 3.652, 8.254], [5.002, 7.804, 6.211], [8.697, 2.614, 5.727], [10.154, 7.244, 13.458], [8.28, 0.032, 5.754], [10.304, 0.409, 10.239], [0.201, 0.354, 14.546], [4.418, 4.835, 11.55], [9.033, 0.058, 9.289], [7.867, 1.96, 11.275], [10.463, 7.821, 10.763], [6.719, 10.214, 6.158], [3.318, 1.574, 5.9], [5.481, 2.404, 7.683], [1.129, 1.75, 12.29], [1.403, 9.914, 14.058], [8.514, 4.124, 6.285], [2.298, 0.357, 10.363], [6.064, 8.851, 5.533], [8.379, 4.935, 11.519], [1.637, 8.677, 15.073], [1.253, 4.799, 7.995], [5.433, 5.605, 12.619], [6.254, 2.401, 22.755], [8.975, 9.399, 20.479], [7.719, 2.398, 24.148], [7.137, 9.297, 15.24], [9.867, 4.043, 20.686], [1.001, 5.901, 22.758], [1.001, 9.405, 22.755], [1.004, 2.404, 22.765], [8.977, 9.414, 22.557], [3.765, 7.655, 24.514], [4.641, 2.452, 18.904], [8.401, 8.03, 17.509], [9.615, 4.147, 17.524], [6.571, 4.146, 24.577], [3.728, 9.415, 22.559], [0.849, 7.61, 19.021], [4.015, 9.06, 16.057], [3.763, 4.153, 24.525], [5.141, 7.649, 23.048], [7.723, 5.898, 24.147], [6.746, 4.073, 17.068], [1.326, 7.654, 24.567], [8.979, 2.402, 22.566], [5.135, 0.651, 23.047], [8.468, 5.911, 17.233], [5.029, 5.15, 14.082], [1.84, 5.804, 18.822], [10.385, 0.654, 23.05], [9.601, 1.8, 18.552], [5.891, 4.219, 19.091], [3.827, 9.343, 20.435], [6.576, 7.649, 24.573], [3.46, 5.926, 20.315], [6.001, 0.896, 19.174], [7.724, 9.402, 24.144], [3.233, 2.382, 20.387], [10.254, 9.34, 18.951], [2.395, 7.83, 20.276], [2.473, 5.901, 24.144], [6.25, 9.4, 22.758], [2.472, 2.402, 24.152], [9.011, 4.153, 24.521], [2.338, 4.213, 20.709], [1.319, 0.651, 24.576], [8.559, 5.455, 15.166], [7.252, 2.749, 19.482], [6.954, 0.981, 17.392], [4.473, 5.516, 18.54], [9.01, 0.65, 24.522], [8.823, 2.097, 15.309], [7.396, 5.547, 19.13], [8.215, 2.561, 17.121], [6.568, 0.651, 24.573], [1.724, 2.63, 18.884], [3.761, 0.654, 24.521], [1.323, 4.155, 24.579], [10.388, 7.654, 23.045], [8.901, 2.127, 20.426], [8.606, 6.269, 20.537], [10.387, 4.15, 23.053], [2.89, 0.231, 14.08], [8.978, 5.904, 22.561], [9.015, 7.655, 24.514], [3.731, 5.899, 22.561], [2.472, 9.406, 24.142], [3.728, 2.406, 22.566], [5.135, 4.147, 23.052], [7.645, 0.392, 20.288], [6.252, 5.897, 22.762], [0.616, 4.262, 19.054], [4.976, 4.299, 20.899], [10.182, 0.647, 20.962], [10.221, 7.632, 20.941], [4.88, 9.792, 18.801], [9.815, 6.218, 18.916], [3.086, 6.645, 16.074], [10.335, 5.856, 14.722], [2.466, 0.45, 20.142], [10.216, 2.701, 13.583], [4.79, 7.578, 20.937], [2.366, 0.875, 16.729], [1.969, 8.636, 17.662], [6.958, 5.221, 12.247], [6.725, 8.64, 16.945], [4.886, 0.72, 20.977], [6.479, 6.788, 16.47], [8.569, 0.008, 14.193], [3.839, 0.422, 15.782], [5.232, 7.242, 12.398], [4.688, 1.323, 12.417], [4.858, 5.454, 16.176], [1.026, 0.566, 18.508], [10.402, 6.716, 16.4], [7.652, 7.931, 20.491]]}, "structure_after_r2SCAN": {"cell_angstrom": [10.5, 10.5, 30.0], "elements": "O O O O Si O Si O O O O O Si O O Si Si Si O Si Si O O O Si O Si O O Si O O O Si O O O O O Si Si O O Si O O O O O Si Si O O O O O O Si Si O Si O O O Si Si O O Si O O Si O Hf Hf O O O O O O O O O O O O Hf O O Hf Hf O O O Hf Hf O O Hf O Hf Hf O Hf Hf Hf Hf O O Hf O Hf O O O O O O O O O O Hf O O O O Hf Hf Hf Hf O O O O Hf O Hf O O Hf O O O O O O Te O Sm O O O O Te O O Sm Te O Te Sm Sm O O", "tags": "0100111100100001010001101111000100100000111011001000101111110001101011012121122222111221122212221112111211211122221211112111212221121222222121111111111111111111111111", "positions_angstrom": [[7.958, 3.794, 7.782], [6.482, 2.007, 12.08], [5.118, 6.359, 5.482], [9.864, 5.05, 6.231], [2.955, 9.558, 9.731], [0.996, 2.832, 9.992], [4.42, 3.793, 10.337], [6.085, 8.529, 10.208], [9.252, 0.925, 7.933], [0.346, 1.408, 5.8], [5.943, 3.693, 9.792], [6.62, 9.999, 7.795], [1.799, 3.466, 8.744], [5.679, 4.941, 7.57], [5.818, 0.955, 5.622], [10.19, 8.519, 12.202], [1.825, 1.175, 6.477], [4.991, 8.54, 11.43], [1.164, 7.209, 6.688], [4.845, 2.131, 6.173], [5.746, 4.946, 5.938], [8.285, 3.509, 10.726], [8.872, 1.652, 12.498], [1.703, 10.051, 6.483], [1.058, 1.352, 10.742], [1.073, 9.34, 12.525], [2.533, 8.204, 16.177], [9.58, 4.76, 12.532], [5.318, 7.782, 7.811], [0.31, 5.913, 7.262], [3.46, 8.271, 6.136], [4.048, 2.294, 10.984], [8.858, 8.914, 8.962], [5.643, 9.071, 8.744], [3.457, 8.509, 10.883], [2.117, 8.838, 8.562], [7.311, 4.863, 5.473], [4.976, 3.59, 5.421], [1.847, 2.175, 7.765], [2.095, 8.552, 6.963], [9.346, 7.412, 9.613], [8.873, 9.397, 12.301], [7.835, 0.873, 10.099], [9.296, 1.217, 6.303], [5.17, 10.066, 12.128], [3.284, 3.943, 9.22], [4.357, 10.012, 9.062], [9.771, 6.56, 8.288], [8.467, 6.267, 10.417], [6.4, 3.652, 8.254], [5.002, 7.804, 6.211], [8.697, 2.614, 5.727], [9.953, 7.498, 13.502], [8.28, 0.032, 5.754], [10.337, 0.405, 10.212], [0.225, 0.418, 14.537], [4.408, 4.98, 11.41], [9.042, 0.063, 9.296], [7.935, 2.018, 11.252], [10.452, 7.808, 10.752], [6.719, 10.214, 6.158], [3.318, 1.574, 5.9], [5.481, 2.404, 7.683], [1.174, 1.749, 12.281], [1.408, 9.993, 13.971], [8.514, 4.124, 6.285], [2.325, 0.398, 10.323], [6.064, 8.851, 5.533], [8.369, 5.0, 11.482], [1.631, 8.71, 14.934], [1.253, 4.799, 7.995], [5.413, 5.661, 12.536], [6.195, 2.551, 22.682], [8.933, 9.554, 20.408], [7.66, 2.548, 24.074], [6.828, 9.425, 15.16], [9.832, 4.191, 20.616], [0.942, 6.051, 22.685], [0.942, 9.555, 22.681], [0.945, 2.554, 22.691], [8.918, 9.564, 22.484], [3.706, 7.805, 24.44], [4.612, 2.619, 18.824], [8.417, 8.158, 17.187], [9.594, 4.264, 17.463], [6.512, 4.296, 24.504], [3.669, 9.565, 22.485], [0.795, 7.764, 18.926], [3.979, 9.083, 15.984], [3.704, 4.303, 24.451], [5.082, 7.799, 22.975], [7.664, 6.048, 24.073], [6.699, 4.151, 17.007], [1.267, 7.804, 24.494], [8.92, 2.552, 22.492], [5.076, 0.801, 22.974], [8.466, 6.009, 17.148], [4.951, 5.113, 13.947], [1.807, 5.974, 18.773], [10.326, 0.804, 22.976], [9.548, 1.918, 18.474], [5.855, 4.364, 19.05], [3.784, 9.508, 20.361], [6.517, 7.799, 24.5], [3.417, 6.1, 20.255], [5.958, 1.047, 19.102], [7.664, 9.552, 24.07], [3.198, 2.532, 20.303], [10.164, 9.461, 18.847], [2.349, 8.023, 20.168], [2.414, 6.051, 24.07], [6.192, 9.55, 22.685], [2.413, 2.552, 24.079], [8.952, 4.303, 24.448], [2.285, 4.358, 20.624], [1.26, 0.801, 24.503], [8.644, 5.493, 15.092], [7.222, 2.896, 19.42], [6.902, 1.101, 17.321], [4.443, 5.674, 18.516], [8.951, 0.8, 24.449], [8.786, 2.15, 15.284], [7.383, 5.677, 19.03], [8.174, 2.672, 17.08], [6.509, 0.801, 24.5], [1.717, 2.806, 18.759], [3.702, 0.804, 24.447], [1.264, 4.305, 24.505], [10.329, 7.804, 22.972], [8.873, 2.267, 20.354], [8.578, 6.417, 20.452], [10.328, 4.3, 22.98], [2.91, 0.256, 13.993], [8.919, 6.054, 22.488], [8.956, 7.805, 24.441], [3.672, 6.049, 22.488], [2.413, 9.556, 24.069], [3.669, 2.556, 22.493], [5.076, 4.297, 22.979], [7.602, 0.538, 20.209], [6.193, 6.047, 22.688], [0.615, 4.416, 19.011], [4.938, 4.444, 20.836], [10.137, 0.788, 20.888], [10.179, 7.772, 20.859], [4.804, 9.976, 18.709], [9.773, 6.368, 18.819], [2.962, 6.697, 16.026], [10.372, 6.05, 14.643], [2.425, 0.615, 20.052], [10.289, 2.829, 13.642], [4.735, 7.73, 20.855], [2.557, 1.081, 16.587], [1.892, 8.794, 17.536], [6.937, 5.252, 12.202], [6.659, 8.684, 16.868], [4.839, 0.885, 20.897], [6.443, 6.846, 16.363], [8.509, 0.04, 14.182], [3.956, 0.432, 15.647], [5.252, 7.309, 12.416], [4.782, 1.392, 12.449], [4.78, 5.449, 16.109], [1.025, 0.689, 18.304], [10.435, 6.819, 16.341], [7.626, 8.072, 20.333]]}, "notes_on_the_results": {"known_limit": "Where our DFT code holds a lanthanide's 4f shell in the core, it uses pslibrary's PAW files with an added f projector. That projector was set by agreement with VASP, so a repeat in VASP isn't wholly independent. "}, "run_times": ["melt and quench of 2 cells with the learned potential PET-MAD, 64 runs (166 atoms): 2,149 to 7,914 s each on 4 vCPUs (AMD EPYC, Intel Xeon).", "r²SCAN relaxation in our DFT code, 128 runs (166 atoms): 129 to 959 s each on 16 vCPUs (AMD EPYC, Intel Xeon).", "HSE06 single point in our DFT code, 4 runs (166 atoms): 522 to 1,186 s each on 16 vCPUs (AMD EPYC, Intel Xeon)."]}